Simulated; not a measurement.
{"material": "amorphous SiO₂/largely crystalline HfO₂ with an oxide layer of 50% Mg and 50% Sc, at 10.9×10¹⁴ cations/cm²", "family": "thinner and thicker dipole layers between amorphous silica and largely crystalline hafnia", "design": {"dopant": "Sc", "codopant": "Mg", "share": 50, "cations": 12}, "added_cations_1e14_per_cm2": {"Mg": 5.44, "Sc": 5.44}, "method": "Learned potentials made this structure. NEP89 quenched the two films, and PET-MAD relaxed them, and then, with every mass set to 25 u, melted the middle of the stack at 5000 K, held it at 3200 K for 4.5 ps, cooled it to 1400 K in 9 ps and then to 100 K, and relaxed it. r²SCAN at 500 eV (PAW, Γ point, dipole correction) then relaxed it for up to 12 steps, towards 0.12 eV/Å. Atoms tagged 0 stayed where the potentials put them, and those tagged 2 moved as one body. The undoped stacks' and crystalline oxides' values were calculated beforehand in the DFT code, with the same PAW files. A threshold shift is the vacuum step of a blank, which is the same stack with a layer of HfO₂, less this stack's. The blank's layer has as many cations as this one. What HSE06 adds to the blank is taken from a blank with eight. No cell was tested for whether bonds still join the silica to the hafnia.", "check_against_measurements": "At this dose the method failed its check. With La, Al and Y, mean shifts from the blank were 0.37 V off, where predicting no shift gives 0.29, though the three came out in the measured order. From the stack with no layer, which wasn't the check's zero, they were 0.20 V off. The measured values were interpolated or scaled from other doses, and the other elements and quantities are unchecked at this one. Measured with Mg alone, in other stacks: −0.2 V (Ritzenthaler et al., ICICDT 2015) and −0.5 V (Sato et al., VLSI Symposium 2008), both at unknown doses. Measured with Sc alone, in other stacks: −0.05 V for a whole film of its oxide, with fixed charge taken out (Adachi et al., ECS Transactions 11(4), 157, 2007).", "limits": "There is no silicon channel, gate metal or fixed charge, and the layer was put at the interface by hand. The potentials have no explicit long-range electrostatics. PET-MAD's energies favour large dipoles more than r²SCAN's do, so it probably exaggerates differences between layers. The slab's free faces can set its gap. The melt's height is fixed by an assumed volume for each oxide, which the added thickness mostly repeats.", "note": "This is one small glass. Its step scatters from glass to glass by 0.6 to 1.2 V, depending on the layer, so only the mean of many is a prediction. A state's shares are as the DFT code divides it among the atoms, and another division would give other shares.", "zero_of_the_shifts": "The blank only adds HfO₂ to HfO₂, which should shift nothing, yet its vacuum step lies 0.41 ± 0.05 V from that of the stack with no layer, for an unknown cause. So the zero of these shifts is unsure by about that much, and those from the blank were mostly more negative than the measured ones.", "threshold_shift_of_all_cells_V": {"mean": -0.558, "standard_error": 0.078, "cells": 127, "mean_from_the_stack_with_no_layer": -0.146}, "r2SCAN": {"vacuum_step_hafnia_less_silica_eV": 0.32, "slab_gap_eV": 3.955, "highest_filled_state_shares": {"O": 0.95, "Si": 0.0, "Hf": 0.03, "Sc": 0.01, "Mg": 0.01}, "lowest_empty_state_shares": {"O": 0.62, "Si": 0.17, "Hf": 0.14, "Sc": 0.01, "Mg": 0.07}, "threshold_shift_V": -0.881, "largest_force_left_eV_per_angstrom": 0.053, "dopants": {"Mg": {"effective_coordination_number": 4.12, "oxygen_bond_angstrom": 2.023, "share_of_its_oxygens_on_Si": 0.57, "share_of_its_oxygens_on_Hf": 0.48}, "Sc": {"effective_coordination_number": 5.45, "oxygen_bond_angstrom": 2.102, "share_of_its_oxygens_on_Si": 0.32, "share_of_its_oxygens_on_Hf": 0.82}}, "Si_O_Si_bridges": 39, "oxygens_on_one_Si": 19, "O_O_bonds": 0}, "structure_from_the_learned_potentials": {"cell_angstrom": [10.5, 10.5, 30.0], "elements": "O O Si Si Si O O O Si O O Si O O Si O Si O Si Si O O O O O Si O Si O O O O Si O Si Si O O Si O O O O Si O O O O O O Si O O Si O O O O O O Si O Si O Si Si O O O Si Si O O O O O O O Hf O O Hf O Hf O Hf Hf O Hf O Hf Hf O O Hf O O O Hf O O O O O O Hf O O Hf O O Hf O O Hf O Hf O Hf O Hf Hf Hf O Hf O Hf O O O Hf O O O O O O O O O Hf O O Hf Sc O Mg O Sc Mg Sc O O Sc Mg O O Mg O O O Mg O O O O O Sc Sc O Mg", "tags": "111000111001100110111010000111100000001000100111101011110011111010111000221111211121221112211211222122211221112111112111122122111212121122111112111111111111111111111111111", "positions_angstrom": [[6.214, 8.29, 9.884], [10.278, 1.641, 9.521], [10.484, 5.913, 15.077], [5.177, 0.056, 7.205], [10.236, 8.836, 7.591], [8.065, 0.122, 8.904], [3.55, 2.038, 13.232], [1.521, 10.446, 10.673], [5.036, 1.646, 13.866], [1.141, 4.42, 7.984], [4.697, 5.555, 6.024], [2.234, 2.517, 12.377], [9.076, 1.867, 13.788], [2.021, 5.082, 5.62], [1.091, 3.98, 6.418], [3.583, 8.865, 10.069], [1.565, 0.151, 17.509], [6.965, 6.523, 7.168], [8.832, 1.051, 10.095], [4.949, 4.678, 9.855], [1.134, 6.182, 9.839], [5.476, 10.496, 8.768], [8.177, 6.716, 9.64], [4.266, 1.364, 6.806], [8.49, 2.088, 7.175], [3.159, 6.142, 6.15], [2.283, 10.496, 5.834], [5.138, 9.471, 9.98], [10.054, 4.899, 13.921], [2.106, 2.325, 10.763], [4.57, 5.378, 13.488], [9.384, 10.019, 6.795], [2.674, 8.983, 6.348], [4.204, 9.258, 6.926], [2.622, 1.268, 6.818], [8.585, 3.684, 6.832], [8.774, 4.814, 8.012], [2.877, 6.382, 7.737], [1.346, 1.258, 9.76], [6.706, 0.15, 6.599], [2.934, 7.616, 5.466], [1.292, 8.655, 7.18], [9.334, 0.416, 11.535], [8.154, 0.487, 7.326], [1.854, 2.555, 6.24], [5.172, 8.064, 13.391], [3.319, 4.879, 9.849], [1.859, 9.062, 17.16], [5.395, 3.373, 10.678], [9.471, 7.399, 7.398], [6.725, 2.984, 11.601], [7.084, 4.106, 6.241], [7.78, 2.218, 10.588], [9.99, 0.808, 12.976], [6.142, 1.98, 12.742], [10.453, 7.54, 14.967], [10.009, 3.853, 5.985], [5.543, 4.683, 8.388], [1.335, 8.029, 11.577], [7.395, 7.06, 12.113], [6.862, 7.007, 10.619], [7.272, 4.306, 12.328], [2.363, 9.186, 11.12], [2.164, 1.002, 8.378], [4.671, 9.467, 12.832], [2.068, 5.464, 8.801], [1.003, 1.667, 13.118], [5.312, 10.1, 11.472], [5.453, 2.084, 15.344], [8.352, 6.4, 8.03], [6.032, 5.204, 6.914], [10.206, 9.215, 9.172], [9.344, 3.365, 22.889], [1.838, 10.225, 22.27], [10.479, 8.724, 19.993], [7.027, 4.415, 14.969], [0.455, 0.588, 18.718], [4.7, 3.79, 19.784], [3.28, 8.626, 22.719], [9.436, 5.423, 16.27], [10.143, 5.142, 20.976], [3.014, 5.791, 12.357], [9.922, 8.709, 24.534], [5.82, 3.769, 21.512], [1.868, 1.63, 24.195], [3.049, 1.589, 22.532], [3.868, 8.632, 18.226], [5.0, 5.783, 21.632], [6.525, 5.867, 13.563], [4.098, 3.407, 22.685], [8.655, 1.446, 22.684], [8.668, 8.962, 19.07], [2.904, 10.498, 18.766], [6.779, 4.782, 23.43], [5.864, 10.47, 21.544], [0.039, 6.072, 18.66], [9.735, 7.059, 22.648], [7.181, 7.772, 24.46], [5.906, 6.646, 23.509], [4.194, 4.788, 16.953], [9.849, 10.2, 22.394], [1.473, 3.581, 22.396], [1.949, 8.677, 24.349], [6.851, 1.974, 21.814], [2.119, 3.587, 18.688], [0.595, 6.952, 24.109], [1.692, 6.841, 22.41], [9.882, 3.405, 18.794], [6.097, 7.512, 20.473], [7.564, 4.555, 20.883], [1.861, 5.056, 24.418], [8.814, 3.501, 14.912], [2.036, 1.778, 20.688], [5.354, 2.025, 17.921], [6.573, 0.707, 16.802], [5.274, 9.278, 19.849], [8.688, 5.269, 22.65], [6.88, 7.003, 15.243], [0.78, 3.506, 20.424], [9.268, 8.234, 17.246], [0.628, 0.163, 20.689], [2.992, 5.202, 22.71], [0.48, 3.414, 24.09], [4.899, 6.873, 18.975], [8.351, 8.568, 23.055], [9.864, 1.449, 24.377], [3.689, 1.905, 18.989], [2.361, 5.187, 20.623], [8.065, 0.241, 18.226], [7.348, 10.362, 23.053], [3.712, 5.262, 18.849], [9.885, 5.24, 24.43], [9.958, 1.76, 21.006], [5.365, 8.417, 22.272], [7.405, 6.929, 22.05], [2.756, 8.266, 20.778], [3.91, 6.792, 23.77], [4.276, 0.05, 22.957], [7.236, 4.868, 17.844], [7.72, 7.176, 19.138], [1.217, 6.925, 20.354], [4.531, 1.355, 20.764], [5.265, 9.736, 17.164], [0.656, 10.299, 23.983], [9.504, 1.663, 17.59], [2.373, 1.391, 16.804], [9.346, 9.387, 15.504], [2.328, 6.776, 13.803], [6.01, 3.763, 16.741], [3.396, 6.085, 15.507], [8.604, 5.095, 19.3], [2.123, 4.107, 12.628], [7.615, 9.215, 20.836], [0.615, 4.359, 17.432], [1.143, 8.376, 13.569], [1.391, 5.712, 16.014], [3.038, 9.476, 12.603], [10.448, 7.615, 10.204], [5.551, 5.977, 10.645], [7.908, 2.36, 16.502], [7.384, 9.895, 15.526], [1.144, 1.609, 15.278], [4.953, 10.493, 14.054], [10.484, 2.973, 16.102], [2.351, 6.932, 18.556], [10.348, 9.939, 13.748], [0.117, 0.293, 16.376], [5.681, 8.597, 15.411], [0.679, 7.442, 17.227], [4.11, 7.687, 16.353], [7.87, 6.528, 16.884]]}, "structure_after_r2SCAN": {"cell_angstrom": [10.5, 10.5, 30.0], "elements": "O O Si Si Si O O O Si O O Si O O Si O Si O Si Si O O O O O Si O Si O O O O Si O Si Si O O Si O O O O Si O O O O O O Si O O Si O O O O O O Si O Si O Si Si O O O Si Si O O O O O O O Hf O O Hf O Hf O Hf Hf O Hf O Hf Hf O O Hf O O O Hf O O O O O O Hf O O Hf O O Hf O O Hf O Hf O Hf O Hf Hf Hf O Hf O Hf O O O Hf O O O O O O O O O Hf O O Hf Sc O Mg O Sc Mg Sc O O Sc Mg O O Mg O O O Mg O O O O O Sc Sc O Mg", "tags": "111000111001100110111010000111100000001000100111101011110011111010111000221111211121221112211211222122211221112111112111122122111212121122111112111111111111111111111111111", "positions_angstrom": [[6.185, 8.319, 9.844], [10.203, 1.692, 9.406], [10.06, 6.081, 14.812], [5.177, 0.056, 7.205], [10.236, 8.836, 7.591], [8.065, 0.122, 8.904], [3.395, 2.18, 12.951], [1.446, 10.529, 10.621], [4.801, 1.732, 13.669], [1.141, 4.42, 7.984], [4.697, 5.555, 6.024], [2.023, 2.647, 12.226], [8.866, 1.977, 13.562], [2.021, 5.082, 5.62], [1.091, 3.98, 6.418], [3.497, 8.872, 9.977], [1.135, 0.366, 17.249], [6.965, 6.523, 7.168], [8.773, 1.118, 10.033], [4.971, 4.718, 9.871], [1.173, 6.126, 9.94], [5.476, 10.496, 8.768], [8.254, 6.794, 9.628], [4.266, 1.364, 6.806], [8.49, 2.088, 7.175], [3.159, 6.142, 6.15], [2.283, 10.496, 5.834], [5.067, 9.463, 9.938], [9.692, 5.102, 13.612], [1.952, 2.468, 10.609], [4.273, 5.59, 12.778], [9.384, 10.019, 6.795], [2.674, 8.983, 6.348], [4.204, 9.258, 6.926], [2.622, 1.268, 6.818], [8.585, 3.684, 6.832], [8.774, 4.814, 8.012], [2.877, 6.382, 7.737], [1.259, 1.316, 9.688], [6.706, 0.15, 6.599], [2.934, 7.616, 5.466], [1.292, 8.655, 7.18], [9.254, 0.423, 11.409], [8.154, 0.487, 7.326], [1.854, 2.555, 6.24], [5.026, 8.145, 13.228], [3.341, 4.946, 9.826], [1.438, 9.292, 16.858], [5.374, 3.396, 10.658], [9.471, 7.399, 7.398], [6.681, 2.988, 11.581], [7.084, 4.106, 6.241], [7.732, 2.283, 10.517], [9.824, 0.908, 12.847], [6.034, 1.943, 12.647], [10.075, 7.704, 14.718], [10.009, 3.853, 5.985], [5.543, 4.683, 8.388], [1.229, 8.052, 11.454], [7.389, 7.159, 12.09], [6.91, 7.084, 10.586], [7.274, 4.243, 12.403], [2.247, 9.226, 11.002], [2.164, 1.002, 8.378], [4.496, 9.54, 12.712], [2.068, 5.464, 8.801], [0.827, 1.752, 12.954], [5.188, 10.16, 11.385], [5.072, 2.247, 15.138], [8.352, 6.4, 8.03], [6.032, 5.204, 6.914], [10.206, 9.215, 9.172], [8.934, 3.572, 22.567], [1.428, 10.433, 21.948], [10.07, 8.921, 19.678], [6.52, 4.613, 14.741], [0.001, 0.81, 18.424], [4.256, 3.995, 19.473], [2.871, 8.833, 22.396], [8.956, 5.59, 15.933], [9.735, 5.356, 20.668], [2.475, 5.94, 12.058], [9.512, 8.916, 24.211], [5.401, 3.953, 21.192], [1.459, 1.838, 23.873], [2.64, 1.796, 22.21], [3.419, 8.847, 18.008], [4.59, 5.988, 21.308], [6.138, 6.09, 13.372], [3.688, 3.615, 22.362], [8.245, 1.654, 22.362], [8.256, 9.186, 18.774], [2.42, 10.691, 18.544], [6.369, 4.989, 23.107], [5.449, 10.685, 21.233], [-0.42, 6.274, 18.343], [9.325, 7.266, 22.326], [6.771, 7.98, 24.138], [5.496, 6.853, 23.186], [3.759, 4.979, 16.68], [9.439, 10.408, 22.071], [1.063, 3.788, 22.073], [1.54, 8.884, 24.026], [6.44, 2.173, 21.48], [1.675, 3.815, 18.379], [0.185, 7.159, 23.786], [1.282, 7.048, 22.088], [9.44, 3.603, 18.504], [5.677, 7.714, 20.16], [7.145, 4.747, 20.581], [1.451, 5.264, 24.096], [8.349, 3.715, 14.508], [1.625, 2.004, 20.367], [4.95, 2.218, 17.674], [6.172, 0.905, 16.568], [4.848, 9.485, 19.555], [8.278, 5.476, 22.328], [6.443, 7.137, 15.093], [0.353, 3.694, 20.123], [8.879, 8.458, 16.963], [0.233, 0.362, 20.372], [2.582, 5.409, 22.387], [0.071, 3.621, 23.767], [4.461, 7.078, 18.684], [7.941, 8.776, 22.733], [9.454, 1.656, 24.055], [3.24, 2.127, 18.673], [1.938, 5.397, 20.308], [7.665, 0.475, 17.957], [6.938, 10.57, 22.731], [3.268, 5.476, 18.576], [9.475, 5.447, 24.108], [9.564, 1.964, 20.698], [4.955, 8.624, 21.949], [6.996, 7.142, 21.72], [2.352, 8.457, 20.445], [3.5, 7.0, 23.448], [3.866, 0.257, 22.634], [6.824, 5.04, 17.599], [7.291, 7.402, 18.796], [0.767, 7.119, 20.054], [4.111, 1.568, 20.454], [4.854, 9.944, 16.951], [0.246, 10.506, 23.661], [9.079, 1.902, 17.268], [1.991, 1.63, 16.616], [8.968, 9.588, 15.253], [2.039, 6.876, 13.653], [5.595, 3.956, 16.506], [2.906, 6.294, 15.39], [8.193, 5.287, 19.02], [1.772, 4.198, 12.525], [7.196, 9.431, 20.511], [0.159, 4.554, 17.153], [0.932, 8.52, 13.49], [0.939, 5.893, 15.786], [2.878, 9.519, 12.484], [10.306, 7.57, 10.17], [5.744, 5.961, 10.546], [7.5, 2.561, 16.155], [7.009, 10.061, 15.328], [0.786, 1.899, 15.086], [4.663, 10.593, 13.92], [10.05, 3.215, 15.791], [1.902, 7.134, 18.252], [10.162, 10.048, 13.615], [-0.259, 0.549, 16.099], [5.315, 8.755, 15.294], [0.257, 7.658, 16.953], [3.666, 7.908, 16.124], [7.48, 6.715, 16.682]]}, "run_times": ["melt and quench of 2 cells with the learned potential PET-MAD, 64 runs (171 atoms): 2,186 to 6,576 s each on 4 vCPUs (AMD EPYC, Intel Xeon).", "r²SCAN relaxation, 127 runs (171 atoms): 106 to 808 s each on 16 vCPUs (AMD EPYC, Intel Xeon).", "HSE06 single point, 4 runs (171 atoms): 643 to 748 s each on 16 vCPUs (AMD EPYC)."]}